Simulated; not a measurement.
{"formula": "Ca6CoN5", "space_group": "P6_3/mcm", "property": "lattice thermal conductivity", "of": {"temperature_K": 600}, "method": {"name": "the phonons' Boltzmann equation with three-phonon, four-phonon and isotope scattering but none by spins, and wave-like tunnelling between branches, on forces from r²SCAN", "program": "The DFT code, phono3py 4.13 and FourPhonon 1.3, with our own scripts for the force constants", "known_error": "In our test of r²SCAN near 300 K on 7 crystals with such strongly damped phonons, it was typically a factor of 1.4 from the measured value, and mostly too low. None of those was a metal or a magnet, or held hydrogen."}, "notes": ["The crystal is taken as perfectly ordered, and any mixing of its elements on one kind of site, as in a solid solution, would usually lower the conductivity, and greatly if their masses differ widely.", "The conductivity is a mean over directions, for the perfect lattice as it is at 0 K, whether or not that survives to this temperature.", "The force constants were fitted to the forces in 24 randomly displaced supercells, with Born charges found by perturbation theory with PBEsol+U, on the crystal as relaxed in that, with a U of 3.32 eV on Co.", "The strongest bonds set the cubic forces' share, which says little of a loosely held atom.", "The carriers' medians are weighted by the heat that each mode carries, and that of the free path needn't be the product of the other two. These medians follow whichever modes still carry the heat, so more scattering can raise them.", "Branches are counted from the lowest at each wavevector.", "The phonons' mesh has 245 wavevectors, and a listed mode's share of the heat is that of all its equivalent wavevectors together. The modes nearest Γ also stand for the longer waves that the mesh misses, so their shares, and those of the lowest frequencies, depend on the mesh. The four-phonon rates are sampled at random, so the lifetime and share of a mode that is scattered mostly that way can be far off.", "Tunnelling between branches is in the conductivity, and is left out of the shares of the heat and of the medians.", "The heat capacity and the diffusivity too are the vibrations' alone.", "Wavevectors q are in the reciprocal axes of the conventional cell.", "The remaining notes are on the crystal's structure and ground state.", "r²SCAN can choose the wrong magnetic order, or give one to a crystal that really has none."], "caution": "Some of these results are doubtful; see the notes after them.", "structure": {"cell": {"a": 6.234, "c": 12.082}, "sites": [["Ca", "12k", 0.4003, 0, 0.1221], ["Co", "2a", 0, 0, 0.25], ["N", "4d", "1/3", "2/3", 0], ["N", "6g", 0.7085, 0, 0.25]], "relaxed_in": "r²SCAN", "starting_structure": "a guess, made by putting other elements into another crystal's structure, and relaxing or resizing it with learned potentials"}, "values": {"conductivity_W_per_m_K": 2.6, "conductivity_by_axis_W_per_m_K": {"a": 2.5, "b": 2.5, "c": 2.7}, "isotopically_pure_conductivity_W_per_m_K": 2.6, "conductivity_in_100_nm_grains_W_per_m_K": 2.3, "frequency_below_which_heat_is_carried_in_100_nm_grains_cm-1": {"50%": 91, "90%": 228}, "percent_of_heat_by_the_lowest_three_branches_in_100_nm_grains": 48, "lattice_thermal_diffusivity_mm2_per_s": 1.1, "isochoric_heat_capacity_MJ_per_m3_K": 2.33, "heat_carriers": {"median_free_path_nm": 6.9, "median_speed_km_per_s": 3.7, "median_lifetime_ps": 1.6, "percent_of_heat_capacity_that_carries_half_the_heat": 1.3}, "frequency_below_which_heat_is_carried_cm-1": {"50%": 80, "90%": 217}, "percent_of_heat_by_frequency_cm-1": {"0 to 50": 24, "50 to 100": 35, "100 to 150": 19, "150 to 200": 10, "200 to 250": 6, "250 to 300": 2, "over 300": 4}, "percent_of_heat_by_branch": {"1": 13, "2": 20, "3": 20, "4": 5, "5": 4, "6": 4, "7 to 72": 34}, "modes_that_carry_the_most_heat": [{"branch": 2, "at": "q = (1/7, 0, 1/5)", "equivalent_wavevectors": 12, "frequency_cm-1": 43, "speed_km_per_s": 5.0, "lifetime_ps": 7.2, "percent_of_heat": 7.7}, {"branch": 3, "at": "q = (1/7, 0, 0)", "equivalent_wavevectors": 6, "frequency_cm-1": 63, "speed_km_per_s": 7.0, "lifetime_ps": 4.8, "percent_of_heat": 6.1}, {"branch": 3, "at": "q = (0, 0, 1/5)", "equivalent_wavevectors": 2, "frequency_cm-1": 41, "speed_km_per_s": 7.3, "lifetime_ps": 19, "percent_of_heat": 5.2}, {"branch": 2, "at": "q = (1/7, 0, 0)", "equivalent_wavevectors": 6, "frequency_cm-1": 35, "speed_km_per_s": 3.9, "lifetime_ps": 8.5, "percent_of_heat": 3.5}, {"branch": 1, "at": "q = (1/7, 0, 1/5)", "equivalent_wavevectors": 12, "frequency_cm-1": 38, "speed_km_per_s": 3.7, "lifetime_ps": 5.7, "percent_of_heat": 3.4}, {"branch": 3, "at": "q = (1/7, 0, 2/5)", "equivalent_wavevectors": 12, "frequency_cm-1": 60, "speed_km_per_s": 4.4, "lifetime_ps": 5.0, "percent_of_heat": 3.1}, {"branch": 3, "at": "q = (1/7, 1/7, 2/5)", "equivalent_wavevectors": 12, "frequency_cm-1": 78, "speed_km_per_s": 4.6, "lifetime_ps": 3.1, "percent_of_heat": 1.9}, {"branch": 8, "at": "q = (2/7, 0, 1/5)", "equivalent_wavevectors": 12, "frequency_cm-1": 127, "speed_km_per_s": 5.6, "lifetime_ps": 1.6, "percent_of_heat": 1.6}], "heat_capacity_weighted_anharmonic_linewidth_percent_of_frequency": 5.3, "cubic_forces_at_classical_thermal_displacements_percent_of_harmonic": 25, "four_phonon_percent_of_heat_carrying_phonons_scattering": 17, "tunnelling_percent_of_conductivity": 25}, "ground_state": {"method": "r²SCAN", "program": "dft", "energy_above_hull_meV_per_atom": 0, "magnetic_order": "antiferromagnetic"}, "notes_on_the_results": {"notes": ["The forces are those of the antiferromagnetic state that was calculated, at 0 K. Its spins then have less symmetry than the crystal, so the fit averages the force constants over their domains, and misses the harmonic forces by 0.6%. Heat that the spins carry is left out, and so is their scattering of phonons. That scattering would lower the lattice's part, above all where the spins are disordered. In our test at 300 K, MnF₂, MnO and MnTe, and NiO and Fe₂O₃ with a U, came out at 0.7 to 1.4 times their measured conductivities, but Cr₂O₃ at 3.4 times.", "The conductivity would be 17% higher without four-phonon scattering, and unchanged in the relaxation-time approximation.", "Our own correction for the longest sound waves, which phono3py's mesh samples poorly, gives 9% of the conductivity.", "The grains' walls are taken to scatter every phonon. The conductivity in grains includes 0.63 W/(m K) of tunnelling, which was calculated again with the walls' scattering added to the modes' widths.", "Tunnelling isn't calculated again for the mean values without four-phonon scattering and with one isotope of each element, but is held at 0.63 W/(m K).", "By the fitted force constants, the lowest optical mode at Γ is 64 cm⁻¹, moving the atoms mostly perpendicular to c, with 86% of its kinetic energy on Ca and 14% on N; and the lowest mode of the waves that double the cell, at A, is 39 cm⁻¹, moving the atoms mostly perpendicular to c, with 70% of its kinetic energy on Ca, 18% on N and 13% on Co. Under 40 cm⁻¹ the fit can be off by tens of cm⁻¹, and can hide a weak instability. A mode can be low because its atoms are heavy, so these shares needn't show which atom is held most loosely.", "At 600 K its phonons are strongly damped. Heat then also shifts their frequencies, which is left out, and can change the value by a third or more.", "A separate calculation of its harmonic spectrum, by frozen waves, found no imaginary mode at its own wavevectors.", "The remaining notes are on the crystal's structure and ground state.", "Without a U, the gap in r²SCAN of a compound with moments on an open d shell can be several times too narrow."]}, "run_times": {"this_property": ["Drawing of randomly displaced supercells: 3 s on 4 vCPUs (AMD EPYC).", "r²SCAN single point, 28 runs (spin-polarised): from 68 s (240 atoms, 1 k-point) to 6.5 min (240 atoms, 2×2×2 k-mesh) on 16 vCPUs (AMD EPYC), summing to 67 min.", "PBEsol+U single point, 2 runs (48 atoms, 12 k-points, spin-polarised): 27 to 35 s each on 4 vCPUs (AMD EPYC).", "PBEsol+U single point, 2 runs (48 atoms, spin-polarised): 23 s (54 k-points) and 31 s (64 k-points) on 16 vCPUs (AMD EPYC).", "PBEsol+U search for the lowest filling of the orbitals (48 atoms, 4 k-points, spin-polarised, light settings): 39 s on 4 vCPUs (AMD EPYC).", "PBEsol+U relaxation (48 atoms, 24 k-points, spin-polarised, 5 steps): 28 s on 16 vCPUs (AMD EPYC).", "PBEsol+U single point with band energies, 2 runs (48 atoms, 54 k-points, spin-polarised): 35 s (bands at 10 k-points) and 79 s (bands at 53 k-points) on 16 vCPUs (AMD EPYC).", "PBEsol+U DFPT permittivity and Born charges with their ground state (48 atoms, 45 k-points, further k-points of its own for the field's response, spin-polarised): 2.7 min on 16 vCPUs (AMD EPYC).", "phono3py and FourPhonon, phonon Boltzmann transport with three-phonon scattering and randomly sampled four-phonon processes, after a fit of force constants to given forces (24 atoms, 245 three-phonon q-points): 5.1 min on 16 vCPUs (AMD EPYC).", "Together these used 21 vCPU-hours."]}}